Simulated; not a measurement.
{"formula": "TiNbRhAu", "space_group": "P4mm", "property": "magnetic ground state among collinear orders", "method": {"name": "r²SCAN", "program": "dft", "known_error": "On metals with no moment on V to Ni or in an f shell in our tests, it told rightly whether a magnet has a net moment or is an antiferromagnet in 4 of 7, gave moments to 7 of 18 that have no magnetic order, and made weak magnets' moments several times too large. Its competing phases and elements may have used any of our builds. Put on one zero, their energies agreed within 0.13 meV per atom in nine of ten, but about one magnetic run in fifty ended in another state."}, "notes": ["The moments are spins alone, and a site's is that within a sphere whose radius is about 0.4 of its atom's shortest bond.", "The values with spin–orbit coupling rest on a further run, with no atom moved and the spins started along c. All the others leave it out.", "The polarisation is averaged over about 0.1 eV."], "caution": "Some of these results are doubtful; see the notes after them.", "values": {"magnetic_order": "ferromagnetic", "kind_of_order_is_decided_in_this_method": false, "net_moment_μB_per_formula_unit": 0.63, "magnetisation_T": 0.11, "site_moments_μB": {"Ti": 0.48}, "spin_polarisation_at_fermi_level_percent": 24, "with_spin_orbit": {"sizes_of_spin_moments_μB": {"Ti": 0.47}, "net_spin_moment_μB_per_formula_unit": 0.6}, "without_it_on_the_same_k_points": {"sizes_of_spin_moments_μB": {"Ti": 0.48}, "net_spin_moment_μB_per_formula_unit": 0.62}, "list_of_orders": [{"order": "parallel spins", "energy_meV_per_magnetic_atom": 0}, {"order": "spins opposed in none of the Ti–Ti pairs at 2.86 Å, none at 4.05 Å and all at 7.88 Å", "energy_meV_per_magnetic_atom": 0.4}, {"order": "spins opposed in 1/4 of the Ti–Ti pairs at 2.86 Å, half at 4.05 Å and none at 7.88 Å", "energy_meV_per_magnetic_atom": 5.4}, {"order": "spins opposed in half of the Ti–Ti pairs at 2.86 Å, half at 4.05 Å and none at 7.88 Å (0.4 μB on Ti)", "energy_meV_per_magnetic_atom": 12.5}]}, "structure": {"cell": {"a": 2.865, "c": 7.861}, "sites": [["Ti", "1a", 0, 0, 0], ["Nb", "1a", 0, 0, 0.4643], ["Rh", "1b", 0.5, 0.5, 0.2207], ["Au", "1b", 0.5, 0.5, 0.7373]], "relaxed_in": "r²SCAN", "starting_structure": "a calculated one from the Alexandria database"}, "ground_state": {"method": "r²SCAN", "program": "dft", "energy_above_hull_meV_per_atom": 92}, "notes_on_the_results": {"notes": ["By their coarse meshes of k-points, the list's energies can be several meV off.", "The magnetic order is undecided, since the lowest states are too close to rank with confidence. One of them has opposed spins and no net moment, and the values are for another. DFT often gives a metal weak moments that the real one lacks, so this one's may not be real.", "No state is clearly lower than this one, of those found from nine collinear starts. The list's distances and energies, per Ti, are from rougher runs with fewer k-points, on the structure relaxed from parallel spins. With the two compared states relaxed and with the full k-points, the best other state lies 0.3 meV per Ti lower. That is so slight that parallel spins are shown by convention. The list leaves out further states, from +16.3 up."]}}